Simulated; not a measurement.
{"formula": "CuAlS2", "space_group": "I-42d", "property": "barrier to an ion's migration", "of": {"ion": "Cu", "charge": 1, "mechanism": "vacancy", "path": "the easiest"}, "method": {"name": "HSE06 in a supercell, on paths from nudged elastic bands in the learned potential PET-MAD", "program": "The DFT code, with UPET 0.3.1 and ASE 3.30 for the paths", "known_error": "In our tests on 21 barriers of charged defects in insulators, nearly all of them vacancies, HSE06 missed the measured one by 0.16 eV on average and was too low in 17, where r²SCAN missed by 0.13 eV."}, "notes": ["The barrier is the least energy, above the lowest form of one isolated vacancy, at which the hops that were found join into an endless path. The energy to make the vacancy, its binding to other defects, and zero-point motion are left out.", "The supercell has 64 atoms and repeats every 10.6 Å, with the crystal's lattice held. The vacancy is made by removing Cu⁺, against a uniform background charge, so no polaron goes with it. The lattice is r²SCAN's, and HSE06's own could give another barrier. The potential has no notion of charge, so its own energies may be those of another charge.", "The potential's own values and the size corrections come from structures that the learned potential PET-MAD relaxed and DFT didn't. The potential was trained on r²SCAN, and has no notion of charge.", "Each energy has its own size correction, for the strain between the defect and its periodic copies, which the potential finds in a cell of 320 atoms.", "HSE06 samples the supercell's whole zone with one special k-point.", "The search follows a limited number of forms and hops, and can miss a lower path.", "Fixed settings of the search for hops, unless a run says otherwise: BFGS relaxes the defect's forms to 0.015 eV/Å or for 150 steps, whichever comes first. A band starts with 5 to 9 images between its ends, and has springs of 1 eV/Å² and the improved tangent. FIRE moves it to 0.3 eV/Å or for 25 steps, and then, with its top image climbing and looser limits for the others, to 0.04 eV/Å or for 80 steps. A band that passes a resting place is split there. A top image that hasn't settled is then moved on its own, by BFGS. A hop is given up if its ends relax to other places, if over 0.12 eV/Å is left on its top image, or if an atom jumps over 2.2 Å between images. In a larger cell BFGS relaxes each form and saddle to 0.01 eV/Å or for 110 steps, with a saddle kept from moving along its band. Any band still running 120 minutes into the search is stopped, and so is any relaxation at 180 minutes.", "Fixed settings of DFT's correction of a hop: it takes up to 10 quasi-Newton steps, which start from the potential's force constants and move no atom over 0.2 Å. They end once the next is predicted to change the energy by under 0.02 eV, or 0.06 after the last that is allowed, and that change is added. A saddle whose first forces reach 0.15 eV/Å (rms) is also tested by a step off it, if any step is left. HSE06 takes its own such steps after the semilocal functional's, from that one's geometry and force constants wherever it has settled the cell.", "The remaining notes are on the crystal's structure and ground state.", "r²SCAN puts Cu's and Ag's filled d levels too high, so such a compound's gap is typically 0.6 to 1.1 eV too narrow, and can close."], "values": {"barrier_eV": 0.86, "path_crosses_the_crystal": "in all three directions", "hops_calculated_in_DFT": [{"between": "two Cu sites", "length_Å": 3.72, "direction": "along ⟨201⟩", "saddle_above_the_lowest_form_eV": 0.86}], "neighbours_of_the_moving_ion": {"at_the_limiting_saddle": "2 S at 2.21 to 2.53 Å, 3 more S at 2.61 to 2.69 Å and 2 Al at 2.79 to 2.85 Å", "nearest_other_atom_there": "S at 3.36 Å", "nearest_S_there_had_they_not_moved": "2.00 to 2.67 Å", "nearest_S_when_it_is_on_its_lattice_site": "4 at 2.31 Å"}, "size_correction_in_the_barrier_eV": -0.02, "by_the_learned_potential_alone": {"barrier_eV": 0.91, "energies_along_the_limiting_hop_without_size_correction_eV": [0.0, 0.17, 0.45, 0.79, 0.93, 0.76, 0.43, 0.17, 0.0], "limiting_hop_bows_by_Å": 0.7}}, "structure": {"cell": {"a": 5.294, "c": 10.478}, "sites": [["Cu", "4a", 0, 0, 0], ["Al", "4b", 0, 0, 0.5], ["S", "8d", 0.2568, 0.25, 0.125]], "relaxed_in": "r²SCAN", "starting_structure": "a measured one from the Crystallography Open Database"}, "ground_state": {"method": "r²SCAN", "program": "dft", "energy_above_hull_meV_per_atom": 0, "magnetic_order": "none"}, "notes_on_the_results": {"notes": ["For comparison, r²SCAN by the DFT code puts the limiting saddle 0.93 eV above the same form of the vacancy, with the same correction for the cell's size, where HSE06 has 0.86. The semilocal functional's forces were already small for the vacancy and the saddle, which it left as the potential had relaxed them.", "On the vacancy as the potential had relaxed it, HSE06 found forces of 0.17 eV/Å (rms), and took 1 step, which moved atoms by up to 0.03 Å. On the saddle as the potential had relaxed it, HSE06 found forces of 0.17 eV/Å (rms), and took 1 step, which moved atoms by up to 0.04 Å.", "In the supercell the potential has 0.93 eV for the saddle that limits its own easiest path, and on the same structures, with no atom moved, a second potential, PET-OMat, has 0.89 eV."]}, "run_times": {"this_property": ["HSE06 single point, 6 runs: from 9 s (8 atoms, 32 k-points) to 96 s (63 atoms, 1 k-point, charged cell) on 16 vCPUs (AMD EPYC), summing to 7.7 min.", "r²SCAN single point, 3 runs: from 4 s (8 atoms, 32 k-points) to 24 s (63 atoms, 1 k-point, charged cell) on 4 vCPUs (AMD EPYC), summing to 49 s.", "The learned potential PET-MAD, relaxations and nudged elastic bands for a vacancy's hops (63 atoms, at least 2 paths, minima and saddles relaxed again with 319 atoms): 99 s on 16 vCPUs (Intel Xeon).", "The learned potential PET-MAD, finite-difference Hessian to precondition DFT's steps, 2 runs (63 atoms): 35 to 36 s each on 4 vCPUs (Intel Xeon).", "Together these used 2.6 vCPU-hours."]}}